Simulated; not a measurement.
{"guest": "Pd", "face": "C54-TiSi₂(131)", "about": "Pd in place of Si, from the face inwards. That bears on whether it gathers at the face of a growing film of TiSi2, or is buried in it. The face was cut from the crystal with a = 4.81, b = 8.27, c = 8.54 Å, with Si and Ti outermost.", "method": "Plane-wave PAW DFT in VASP 6.6.1, with its usual datasets at 450 eV. rev-vdW-DF2 made the structures, from the proposals of the learned potential PET-MAD. RPBE, BEEF-vdW and r²SCAN+rVV10 are single points on those, with all lengths scaled to each one's own lattice. The face is an ideal one, in a small cell with no other defect, and energies are electronic unless they say otherwise. The slab is Ti20Si40, 9.8 Å thick with its lowest 18 atoms held, in a cell of 0.74 nm² by 23.3 Å. Its k-mesh is 3×2 shifted for structures and 4×4 shifted for energies, which are extrapolated from a Gaussian smearing of 0.2 eV, and have a dipole correction. The slab's runs have no spin, and each state was tested for a magnet from one start in rev-vdW-DF2. Against rev-vdW-DF2's, lengths are +0.7% in RPBE, -0.1% in BEEF-vdW, -0.4% in r²SCAN+rVV10. The guest is counted from solid Pd, and the atom that it replaces from solid Si, which needn't be in equilibrium with this compound.", "search": "One Si atom was replaced in each of 4 of its planes. At each site, PET-MAD relaxed 32 starts up to 1.5 Å off the site, and DFT the lowest one or two that stayed within 2.4 Å of it and left the other atoms on theirs. Any structure in which whole planes of the film had slid was set aside, even if lower, since these values are for the unfaulted film. The guest may be lower between the atoms, on top of the face, or where a neighbour has filled the site, none of which is sought here, and nor is any barrier.", "known_errors": ["Our check against measurements, mostly quoted ones, had only lone atoms in pure metals, with no halogen and only two on a lattice site. It added the interstitials' zero-point energies. For the deepest H's energy against the enthalpy of solution in the bulk, in 14 cases (H), rev-vdW-DF2 was off by a mean 0.11 eV (24% of their mean size), and by 21% in the changes between them, which met our mark. The first figure is 42% in RPBE, 52% in BEEF-vdW and 23% in r²SCAN+rVV10. For the face's state against the deepest, beside the enthalpy of segregation, in 15 cases (C, S, Si and H), rev-vdW-DF2 was off by a mean 0.29 eV (23% of their mean size), and by 56% in the changes between them, which missed our mark. The first figure is 25% in RPBE, 25% in BEEF-vdW and 30% in r²SCAN+rVV10. Those on a lattice site were off by 0.70 eV (50%) and 0.75 eV (79%), against measurements that we had marked beforehand as weak.", "In random samples, the differences between a case's states and tops moved by a mean 0.01 eV (1% of their mean size) and at most 0.10 eV, in 174 cases, with two more k-points each way in rev-vdW-DF2. Lone atoms' formation energies then moved by a mean 0.01 eV (1% of their mean size) and at most 0.14 eV, in 171 cases. The Bader charges' grid wasn't tested.", "Our DFT code, a second code with its own datasets, differed on the energies between states and tops by a mean 0.02 eV (1% of their mean size) and at most 0.14 eV, in 122 cases, and in r²SCAN+rVV10 by a mean 0.02 eV (1% of their mean size) and at most 0.15 eV, in 122 cases. It didn't repeat the formation energies.", "On lattice sites, a larger slab moved those differences in rev-vdW-DF2 by a mean 0.11 eV (13% of their mean size) and at most 0.53 eV, in 18 cases, and the formation energies by a mean 0.09 eV (5% of their mean size) and at most 0.59 eV, in 20 cases.", "Between the atoms, a larger slab moved those differences in rev-vdW-DF2 by a mean 0.08 eV (4% of their mean size) and at most 0.37 eV, in 9 cases, and the formation energies by a mean 0.05 eV (4% of their mean size) and at most 0.20 eV, in 9 cases.", "With three times the starts, on the same potential, 1 of 119 states and 1 of 15 tops were new or over 0.05 eV lower."], "sites": [{"site_under_the_outermost_atoms_Å": 0.0, "the_guest_lies": "in the site", "formation_energy_eV": {"rev-vdW-DF2": 0.33, "RPBE": 0.16, "BEEF-vdW": 0.19, "r²SCAN+rVV10": 0.42, "range": "0.26 eV, 95% of their mean size", "signs": "agree"}, "energy_over_that_at_4.6_Å_eV": {"rev-vdW-DF2": -0.8, "RPBE": -0.95, "BEEF-vdW": -1.08, "r²SCAN+rVV10": -0.84, "range": "0.28 eV, 31% of their mean size", "signs": "agree"}, "in_rev-vdW-DF2": {"move_off_the_site_Å": 0.31, "height_over_the_clean_face's_outermost_atoms_Å": 0.31, "nearest_neighbours_Å": {"Si": [2.57, 2.66, 3.05], "Ti": [2.65, 2.67, 2.88, 2.88]}, "bader_charge_e": -0.78, "largest_move_of_a_film_atom_Å": 0.14, "it_and_its_neighbours_Å": "Pd 0.00 0.00 0.31; Si 1.35 -1.98 -0.63; Ti -1.29 -2.11 -0.65; Si -2.65 0.01 0.11; Ti 0.78 2.38 -0.62; Ti 2.86 -0.01 -0.04; Ti -1.24 0.61 -2.22; Si 1.47 0.60 -2.30"}}, {"site_under_the_outermost_atoms_Å": 0.5, "the_guest_lies": "in the site", "formation_energy_eV": {"rev-vdW-DF2": -0.11, "RPBE": -0.22, "BEEF-vdW": -0.13, "r²SCAN+rVV10": -0.08, "range": "0.14 eV, 104% of their mean size", "signs": "agree"}, "energy_over_that_at_4.6_Å_eV": {"rev-vdW-DF2": -1.24, "RPBE": -1.32, "BEEF-vdW": -1.41, "r²SCAN+rVV10": -1.34, "range": "0.17 eV, 13% of their mean size", "signs": "agree"}, "in_rev-vdW-DF2": {"move_off_the_site_Å": 0.51, "height_over_the_clean_face's_outermost_atoms_Å": -0.05, "nearest_neighbours_Å": {"Si": [2.42, 2.5, 2.73, 2.85], "Ti": [2.65, 2.87, 2.88]}, "bader_charge_e": -0.71, "largest_move_of_a_film_atom_Å": 0.21, "it_and_its_neighbours_Å": "Pd 0.00 0.00 -0.05; Si -0.66 -2.33 -0.11; Si 1.33 2.12 -0.14; Ti -1.41 2.24 -0.07; Si -2.69 0.09 -0.52; Si 1.87 -2.15 0.08; Ti 2.82 0.07 -0.61; Ti 0.75 -1.62 -2.32"}}, {"site_under_the_outermost_atoms_Å": 2.8, "the_guest_lies": "in the site", "formation_energy_eV": {"rev-vdW-DF2": 0.7, "RPBE": 0.68, "BEEF-vdW": 0.84, "r²SCAN+rVV10": 0.78, "range": "0.16 eV, 21% of their mean size", "signs": "agree"}, "energy_over_that_at_4.6_Å_eV": {"rev-vdW-DF2": -0.43, "RPBE": -0.43, "BEEF-vdW": -0.43, "r²SCAN+rVV10": -0.48, "range": "0.05 eV, 11% of their mean size", "signs": "agree"}, "in_rev-vdW-DF2": {"move_off_the_site_Å": 0.09, "height_over_the_clean_face's_outermost_atoms_Å": -2.77, "nearest_neighbours_Å": {"Si": [2.51, 2.53, 2.56, 2.72, 2.74, 3.06], "Ti": [2.67, 2.68, 2.7, 2.76, 2.86]}, "bader_charge_e": -0.93, "largest_move_of_a_film_atom_Å": 0.17, "it_and_its_neighbours_Å": "Pd 0.00 0.00 -2.77; Si 1.33 2.08 -2.30; Si 1.23 -0.62 -0.65; Si -0.77 -2.40 -2.34; Ti -1.48 2.14 -2.20; Ti 0.67 -1.83 -4.61; Ti -1.45 -0.64 -0.59; Si -2.72 -0.01 -2.89; Si 1.30 0.60 -5.11; Ti 2.76 -0.02 -2.84; Ti -1.42 0.61 -5.18; Si -0.01 1.45 -0.09"}}, {"site_under_the_outermost_atoms_Å": 4.6, "the_guest_lies": "in the site", "formation_energy_eV": {"rev-vdW-DF2": 1.13, "RPBE": 1.1, "BEEF-vdW": 1.28, "r²SCAN+rVV10": 1.26, "range": "0.18 eV, 15% of their mean size", "signs": "agree"}, "in_rev-vdW-DF2": {"move_off_the_site_Å": 0.09, "height_over_the_clean_face's_outermost_atoms_Å": -4.49, "nearest_neighbours_Å": {"Si": [2.53, 2.56, 2.57, 2.69, 2.78], "Ti": [2.63, 2.64, 2.78, 2.79, 2.88]}, "bader_charge_e": -0.9, "largest_move_of_a_film_atom_Å": 0.13, "it_and_its_neighbours_Å": "Pd 0.00 0.00 -4.49; Si -0.73 1.77 -2.85; Si 1.35 -2.07 -5.16; Si 1.28 -0.63 -2.35; Ti 0.70 2.45 -5.16; Ti -1.41 -2.12 -5.19; Si -2.69 0.02 -4.56; Si 1.32 0.61 -6.86; Ti 2.78 -0.01 -4.57; Ti -1.44 -0.62 -2.19; Ti -1.40 0.63 -6.93"}}], "run_times": ["rev-vdW-DF2 single points on a crystal at several volumes in VASP, 3 runs (1 to 6 atoms): 374 to 784 s each on 16 vCPUs (AMD EPYC).", "RPBE single points on a crystal at several volumes in VASP, 3 runs (1 to 6 atoms): 23 to 281 s each on 16 vCPUs (AMD EPYC).", "BEEF-vdW single points on a crystal at several volumes in VASP, 3 runs (1 to 6 atoms): 225 to 917 s each on 16 vCPUs (AMD EPYC, Intel Xeon).", "r²SCAN+rVV10 single points on a crystal at several volumes in VASP, 3 runs (1 to 6 atoms): 84 to 1,004 s each on 16 vCPUs (AMD EPYC).", "a search with the learned potential PET-MAD, 5 runs (60 atoms): 37 to 58 s each on 16 vCPUs (AMD EPYC, Intel Xeon).", "rev-vdW-DF2 relaxation of a slab in VASP, with the learned potential PET-MAD choosing the steps, 7 runs (60 atoms): 653 to 1,246 s each on 16 vCPUs (AMD EPYC, Intel Xeon).", "rev-vdW-DF2 single point on a slab in VASP, with Bader's charges by critic2, 5 runs (60 atoms): 597 to 1,591 s each on 16 vCPUs (AMD EPYC, Intel Xeon).", "RPBE, BEEF-vdW and r²SCAN+rVV10 single points on a slab in VASP, 5 runs (60 atoms): 1,799 to 4,390 s each on 16 vCPUs (AMD EPYC).", "rev-vdW-DF2 test for spin in VASP, 5 runs (60 atoms): 1,158 to 5,364 s each on 16 vCPUs (AMD EPYC, Intel Xeon)."]}